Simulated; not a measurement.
{"material": "AlN with O on 6.25% of the anion sites and compensating vacancies on 2.08% of the cation sites, as a (0001) film at -3% biaxial strain", "series": ["AlN with 3 O on anion sites and 1 cation vacancy, in a cell of 48 formula units, as a film: the strain changes"], "method": "Plane-wave PAW DFT in our DFT code, with static nuclei, in a neutral periodic cell of 48 formula units, Al47N45O3. Structures were searched with the learned potential PET-MAD, which also proposed the steps, and relaxed on r²SCAN+rVV10's forces at the k-point (¼, ¼, ¼). Values in r²SCAN, PBEsol and LDA are each relaxed again in that functional, on its own lattice, and HSE06's are single points on the r²SCAN+rVV10 structures. Energies, gaps and charges are taken on four k-points that include Γ, after a search for lower electronic states, which also tries spin in the main method, and in the others if the gap is narrow. A gap is between the last filled and the first empty level there, a defect's included. The smooth cutoff is centred at 570 eV, or 510 eV in HSE06. The film is a bulk cell with no surfaces, whose plane is held at this strain from the same composition's stress-free wurtzite phase (positive is tensile). Its height is free. Coordinations are Hoppe's effective ones, with their weighted bond lengths. The dopants' and vacancies' sites aren't searched again in the reversed state, so it can differ in energy. Uniform reversal is a climbing elastic band on which the columns of atoms along c are held in step. The atoms are otherwise free. A barrier is its top over the starting state. That top wasn't tested for a second unstable direction, so a lower way may lie beside it. The polarisation is half the charge that a reversal moves along c, by Berry phases. Those phases, and the images' and the reversed state's energies, are at (¼, ¼, ¼). The steepest slope is the field along c at which the band's own path would run downhill throughout. Nothing is relaxed in a field, so it only estimates the intrinsic coercive field. Real films switch by nuclei and moving walls, at lower fields. The free path holds no atoms, and its barrier depends on the cell's size. It was searched with PET-MAD, on which its way between the saddles rests. The other methods have only the saddle that is highest in the main one.", "known_errors": ["The checks against measurements give mean differences, for r²SCAN+rVV10 unless another method is named. Our marks were set beforehand. A value's is in brackets, and changes between compositions or stresses have to be within 50% of their size, with 80% going the right way.", "The polarisation, against the remanent one of AlScN, AlBN, AlYN, AlGdN, GaScN and ZnMgO films: 7% off on 15 values (mark 10%); the changes are 37% off; 6 of 6 go the right way. This met our marks.", "The steepest slope of a uniform reversal's energy against its polarisation, in stress-free cells, against alloy films' coercive fields: 4.0 times as large on 9 values (mark 50%). This missed our marks. In clamped AlScN it's 6 times. Films switch by nuclei and moving walls.", "That slope's relative changes, against those of coercive fields: the changes are 39% off; 12 of 14 go the right way. This met our marks.", "Barriers have no measured values. Other dopants weren't checked, nor the effects of vacancies.", "VASP's r²SCAN+rVV10 differs by 1% on 6 barriers (of 228 meV per formula unit on average).", "In undoped crystals, on 24 barriers (of 409 meV per formula unit on average), the differences from the RPA are 3% for r²SCAN+rVV10, 4% for r²SCAN, 8% for PBEsol, 4% for LDA and 2% for HSE06.", "The free path is searched twice, the second time harder, and the lower sound one is kept. ", "Our DFT code warns that the Berry phases' mesh is coarse, but 2×2×4 k-points changed 7 polarisations by 0.2% at most.", "Another quasi-random arrangement of the dopants changed 12 uniform barriers by 4% on average, and 19 meV per formula unit at most."], "starting_state": {"r²SCAN+rVV10": {"a_A": 3.011, "c_A": 5.042, "c_over_a": 1.675, "mean_u": 0.374, "least_and_most_buckling_of_a_column_A": [0.53, 0.66], "volume_per_cation_site_A3": 19.79, "by_element": {"Al": {"coordination": 4.0, "bond_A": 1.855, "bader_charge_e": 2.51}, "N": {"coordination": 4.0, "bond_A": 1.857, "bader_charge_e": -2.5}, "O": {"coordination": 3.0, "bond_A": 1.801, "bader_charge_e": -1.75}}, "mean_stress_in_the_plane_GPa": -15.8}, "gap_eV": {"r²SCAN+rVV10": 4.26, "HSE06": 5.01}}, "uniform_reversal": {"by the layered hexagonal structure": {"motion": "Each buckled layer flattens, and buckles the other way.", "barrier_meV_per_formula_unit": {"r²SCAN+rVV10": 656.0, "r²SCAN": 655.2, "PBEsol": 610.9, "LDA": 629.9, "HSE06": 650.1}, "polarisation_uC_per_cm2": {"r²SCAN+rVV10": 145.6, "r²SCAN": 145.1, "PBEsol": 144.7, "LDA": 147.2}, "steepest_slope_as_a_field_there_and_back_MV_per_cm": {"r²SCAN+rVV10": [52.1, 52.1], "r²SCAN": [52.1, 52.1], "PBEsol": [48.4, 48.4], "LDA": [50.4, 50.5]}, "reversed_state's_energy_meV_per_formula_unit": {"r²SCAN+rVV10": 0.0, "r²SCAN": 0.0, "PBEsol": 0.0, "LDA": 0.0}, "r²SCAN+rVV10": {"anions'_mean_travel_against_the_cations_A": 1.272, "effective_charge_of_an_anion_over_that_travel_e": -2.83, "images": {"charge_switched_uC_per_cm2": [0.0, 7.9, 22.1, 44.1, 74.7, 109.8, 145.6, 186.3, 223.2, 251.4, 271.9, 284.2, 291.2], "energy_meV_per_formula_unit": [0.0, 29.8, 113.9, 251.2, 438.8, 597.5, 656.3, 580.7, 399.4, 223.4, 96.4, 25.1, 0.0], "largest_force_left_eV_per_A": 0.02}}, "top": {"r²SCAN+rVV10": {"a_A": 3.011, "c_A": 4.576, "c_over_a": 1.52, "mean_u": 0.5, "least_and_most_buckling_of_a_column_A": [0.0, 0.0], "volume_per_cation_site_A3": 17.96, "by_element": {"Al": {"coordination": 3.2, "bond_A": 1.751, "bader_charge_e": 2.53}, "N": {"coordination": 3.2, "bond_A": 1.754, "bader_charge_e": -2.53}, "O": {"coordination": 2.0, "bond_A": 1.704, "bader_charge_e": -1.73}}, "mean_stress_in_the_plane_GPa": -57.3}, "gap_eV": {"r²SCAN+rVV10": 4.41, "HSE06": 5.1}}}}, "lowest_free_path_found": {"search": "PET-MAD relaxed 10 paths, towards 1 reversed state. The one that was kept, by its r²SCAN+rVV10 top, began as the route by the layered hexagonal structure, taken by single columns. It has 24 high summits in PET-MAD, of which r²SCAN+rVV10 refined 1.", "barrier_meV_per_formula_unit": {"r²SCAN+rVV10": 97.3, "r²SCAN": 92.9, "PBEsol": 95.4, "LDA": 99.5, "HSE06": 93.7}, "r²SCAN+rVV10": {"barrier_eV_per_cell": 4.67, "barrier_over_the_lowest_uniform_one": 0.15, "columns_at_the_top": {"under a fifth of the way": 13, "on their way": 1, "over four fifths of the way": 10}}, "top": {"r²SCAN+rVV10": {"a_A": 3.011, "c_A": 5.145, "c_over_a": 1.709, "mean_u": 0.482, "least_and_most_buckling_of_a_column_A": [-0.71, 0.71], "volume_per_cation_site_A3": 20.19, "by_element": {"Al": {"coordination": 3.9, "bond_A": 1.846, "bader_charge_e": 2.51}, "N": {"coordination": 3.9, "bond_A": 1.849, "bader_charge_e": -2.5}, "O": {"coordination": 3.0, "bond_A": 1.799, "bader_charge_e": -1.76}}, "mean_stress_in_the_plane_GPa": -16.8}, "gap_eV": {"r²SCAN+rVV10": 4.05, "HSE06": 4.81}}}, "changes": {"from": "AlN with O on 6.25% of the anion sites and compensating vacancies on 2.08% of the cation sites, as a (0001) film at 0% biaxial strain", "the barrier to uniform reversal by the layered hexagonal structure, in meV per formula unit": {"r²SCAN+rVV10": 251.8, "r²SCAN": 245.8, "PBEsol": 245.4, "LDA": 257.5, "HSE06": 248.1, "methods_agree_on_the_sign": "yes"}, "the barrier on the lowest free path found, in meV per formula unit": {"r²SCAN+rVV10": 13.2, "r²SCAN": 12.4, "PBEsol": 13.7, "LDA": 14.5, "HSE06": 12.7, "methods_agree_on_the_sign": "yes"}, "the polarisation that reverses by the layered hexagonal structure, in μC/cm²": {"r²SCAN+rVV10": 14.8, "r²SCAN": 14.6, "PBEsol": 15.2, "LDA": 15.5, "methods_agree_on_the_sign": "yes"}}, "r²SCAN+rVV10_structure_at_the_top_by_the_layered_hexagonal_structure": {"cell_A": [[9.032, 0.0, 0.0], [0.0, 10.43, 0.0], [0.0, 0.0, 9.152]], "fractional_positions": {"Al": "0.0000 0.0000 0.9564; 0.1677 0.2494 0.9641; 0.0000 0.1658 0.2181; 0.1670 0.4168 0.2181; 0.0000 0.0000 0.4799; 0.1677 0.2494 0.4722; 0.0000 0.1681 0.7181; 0.1684 0.4166 0.7181; 0.0000 0.4999 0.9685; 0.1673 0.7505 0.9562; 0.0000 0.6681 0.2181; 0.1646 0.9159 0.2181; 0.0000 0.4999 0.4678; 0.1673 0.7505 0.4801; 0.0000 0.6660 0.7181; 0.1742 0.9194 0.7181; 0.3363 0.9979 0.9780; 0.5000 0.2486 0.9580; 0.3331 0.1679 0.2182; 0.5000 0.4159 0.2181; 0.3363 0.9978 0.4583; 0.5000 0.2486 0.4783; 0.3354 0.1580 0.7181; 0.5000 0.4157 0.7181; 0.3342 0.5011 0.9626; 0.5000 0.7536 0.9791; 0.3317 0.6658 0.2181; 0.5000 0.9169 0.2181; 0.3342 0.5011 0.4736; 0.5000 0.7536 0.4572; 0.3408 0.6728 0.7181; 0.6637 0.9978 0.9778; 0.8323 0.2494 0.9640; 0.6669 0.1679 0.2181; 0.8330 0.4168 0.2181; 0.6637 0.9978 0.4586; 0.8322 0.2494 0.4722; 0.6646 0.1581 0.7182; 0.8316 0.4166 0.7181; 0.6658 0.5011 0.9627; 0.8327 0.7504 0.9562; 0.6683 0.6658 0.2181; 0.8354 0.9160 0.2181; 0.6658 0.5011 0.4736; 0.8327 0.7505 0.4801; 0.6592 0.6728 0.7181; 0.8259 0.9194 0.7182", "N": "0.0000 0.9992 0.2181; 0.1667 0.2502 0.2181; 0.0000 0.1669 0.4681; 0.1675 0.4167 0.4694; 0.0000 0.9997 0.7181; 0.1697 0.2484 0.7181; 0.0000 0.1669 0.9681; 0.1676 0.4167 0.9669; 0.0000 0.5007 0.2181; 0.1673 0.7504 0.2181; 0.0000 0.6672 0.4693; 0.1683 0.9177 0.4789; 0.0000 0.4988 0.7182; 0.1678 0.7506 0.7181; 0.0000 0.6673 0.9670; 0.1684 0.9178 0.9573; 0.3285 0.0018 0.2182; 0.5000 0.2490 0.2182; 0.3336 0.1639 0.4773; 0.5000 0.4156 0.4687; 0.5000 0.2480 0.7181; 0.3336 0.1639 0.9590; 0.5000 0.4156 0.9676; 0.3335 0.5002 0.2181; 0.5000 0.7457 0.2181; 0.3356 0.6684 0.4775; 0.5000 0.9169 0.4369; 0.3348 0.5031 0.7181; 0.3356 0.6684 0.9588; 0.5000 0.9169 0.9994; 0.6714 0.0018 0.2181; 0.8332 0.2502 0.2181; 0.6664 0.1639 0.4773; 0.8325 0.4167 0.4694; 0.8304 0.2484 0.7181; 0.6664 0.1639 0.9589; 0.8325 0.4167 0.9669; 0.6665 0.5002 0.2181; 0.8326 0.7504 0.2182; 0.6644 0.6684 0.4775; 0.8316 0.9178 0.4790; 0.6652 0.5031 0.7182; 0.8322 0.7506 0.7181; 0.6644 0.6684 0.9588; 0.8317 0.9177 0.9572", "O": "0.3415 0.9950 0.7181; 0.5000 0.7600 0.7182; 0.6585 0.9950 0.7183"}}, "run_times": ["one route's r²SCAN+rVV10 relaxations and elastic bands in our DFT code, with starts and steps from PET-MAD (95 atoms): 450 s on 8 vCPUs (AMD EPYC 9755).", "a search for paths with PET-MAD, and its r²SCAN+rVV10 saddles in our DFT code, 2 runs (95 atoms): 2,753 to 4,669 s each on 16 vCPUs (AMD EPYC 9755, Intel Xeon 6975P-C).", "r²SCAN+rVV10 single points in our DFT code, with a search for lower electronic states and Bader charges (95 atoms): 225 s on 8 vCPUs (AMD EPYC 9755).", "the phases, bands and saddle relaxed again in r²SCAN, in our DFT code, with steps from PET-MAD (95 atoms): 397 s on 8 vCPUs (AMD EPYC 9755).", "r²SCAN single points in our DFT code, with a search for lower electronic states (95 atoms): 50 s on 8 vCPUs (AMD EPYC 9755).", "the phases, bands and saddle relaxed again in PBEsol, in our DFT code, with steps from PET-MAD (95 atoms): 295 s on 8 vCPUs (AMD EPYC 9755).", "PBEsol single points in our DFT code, with a search for lower electronic states (95 atoms): 45 s on 8 vCPUs (AMD EPYC 9755).", "the phases, bands and saddle relaxed again in LDA, in our DFT code, with steps from PET-MAD (95 atoms): 286 s on 8 vCPUs (AMD EPYC 9755).", "LDA single points in our DFT code, with a search for lower electronic states (95 atoms): 32 s on 8 vCPUs (AMD EPYC 9755).", "HSE06 single points in our DFT code, with a search for lower electronic states (95 atoms): 21 s on one H100.", "r²SCAN+rVV10 single points in our DFT code, with a search for lower electronic states and Berry phases (95 atoms): 114 s on 8 vCPUs (AMD EPYC 9755).", "r²SCAN single points in our DFT code, with a search for lower electronic states and Berry phases (95 atoms): 122 s on 8 vCPUs (AMD EPYC 9755).", "PBEsol single points in our DFT code, with a search for lower electronic states and Berry phases (95 atoms): 63 s on 8 vCPUs (AMD EPYC 9755).", "LDA single points in our DFT code, with a search for lower electronic states and Berry phases (95 atoms): 91 s on 8 vCPUs (AMD EPYC 9755)."]}